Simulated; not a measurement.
{"formula": "V5Mo2Rh", "space_group": "I4/mmm", "property": "relaxed structure and formation energy", "method": {"name": "r²SCAN", "program": "dft", "known_error": "On alloys and other crystals with few anions or none in our tests, it missed measured formation enthalpies by 0.05 eV per atom and volumes by 1.5% on average. Its competing phases and elements may have used any of our builds. Put on one zero, their energies agreed within 0.13 meV per atom in nine of ten, but about one magnetic run in fifty ended in another state."}, "notes": ["A learned potential took the relaxation's first steps, and DFT finished it. No distortion of lower symmetry was looked for, except any that an order of spins or orbitals brings, so the crystal may be unstable against one.", "The hull is built from a list of measured and predicted phases of these elements, in the same method. Most of those were relaxed by a learned potential and then loosely by DFT, which in a few left the potential's cell as it was.", "In our tests the cohesive energies of 22 transition metals missed by 0.4 eV per atom on average, and a compound carries its elements' errors in proportion.", "The states at the Fermi level are averaged over about 0.1 eV.", "A label such as V1 counts that element's sites, in the structure's order.", "The formation energy is relative to bcc V, bcc Mo and fcc Rh.", "Our list of phases has no other structure of this formula, so none was compared."], "values": {"formation_energy_eV_per_atom": -0.238, "energy_above_hull_meV_per_atom": 10, "cohesive_energy_eV_per_atom": 5.25, "band_gap_eV": 0.0, "states_at_fermi_level_per_eV_per_atom": 0.54, "unenhanced_sommerfeld_coefficient_mJ_per_K2_per_mol_of_atoms": 1.27, "density_g_per_cm3": 8.29, "volume_Å3_per_atom": 13.77, "magnetic_order": "none", "dimensions_of_bonding": 3, "is_polar": false, "nearest_neighbours_Å": {"V–Mo": 2.62, "V–Rh": 2.62, "V–V": 2.62}, "neighbours": {"V1": "8 V at 2.62 Å, 4 Mo at 3.02 Å and 2 Rh at 3.02 Å", "V2": "8 V (2 at 2.62 and 6 at 3.02 Å), 4 Mo at 2.62 Å and 2 Rh at 2.62 Å", "Mo": "10 V (8 at 2.62 and 2 at 3.02 Å), 2 Rh at 3.02 Å and 2 Mo at 3.02 Å", "Rh": "10 V (8 at 2.62 and 2 at 3.02 Å) and 4 Mo at 3.02 Å"}, "lowest_mixture_of_other_formulas": [{"formula": "VMo", "space_group": "Pm-3m", "share_of_atoms": 0.5, "formation_energy_eV_per_atom": -0.13, "structure_is_from": "OQMD"}, {"formula": "V3Rh", "space_group": "Pm-3n", "share_of_atoms": 0.5, "formation_energy_eV_per_atom": -0.365, "structure_is_from": "the Materials Project"}], "energy_above_that_mixture_meV_per_atom": 10}, "structure": {"cell": {"a": 6.035, "c": 6.048}, "sites": [["V", "2a", 0, 0, 0], ["V", "8f", 0.25, 0.25, 0.25], ["Mo", "4c", 0, 0.5, 0], ["Rh", "2b", 0, 0, 0.5]], "relaxed_in": "r²SCAN", "before_relaxation": {"source": "a calculated one from the Alexandria database", "space_group": "I4/mmm", "cell": {"a": 6.066, "c": 6.089}, "sites": [["V", "2a", 0, 0, 0], ["V", "8f", 0.25, 0.25, 0.25], ["Mo", "4c", 0, 0.5, 0], ["Rh", "2b", 0, 0, 0.5]]}}, "notes_on_the_results": {"notes": ["The relaxed crystal is itself among the listed phases, one from Alexandria.", "No lower state came from starting with parallel or opposed spins."]}, "run_times": {"relaxation_and_ground_state": ["The learned potential PET-OMat, first guess at the structure, which DFT may not use (8 atoms): 7 s on 4 vCPUs (AMD EPYC).", "r²SCAN single point, 10 runs: from 7 s (8 atoms, 256 k-points, light settings) to 38 s (16 atoms, 128 k-points, spin-polarised, light settings) on 4 vCPUs (AMD EPYC), summing to 2.6 min.", "r²SCAN relaxation (8 atoms, 7×7×7 k-mesh, 4 steps): 13 s on 4 vCPUs (AMD EPYC).", "r²SCAN relaxation (8 atoms, 768 k-points, 4 steps): 9 s on 16 vCPUs (AMD EPYC).", "r²SCAN single point with band energies (8 atoms, 8×8×8 k-mesh, bands at 197 k-points): 18 s on 4 vCPUs (AMD EPYC).", "Together these used 15 vCPU-minutes."]}}